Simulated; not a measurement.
{"formula": "Sc5MoN6", "space_group": "C2/m", "property": "electric field gradients and quadrupole couplings", "method": {"name": "r²SCAN", "program": "dft", "known_error": "In our tests on 74 crystals, none a known magnet or with a U, 83 quadrupole couplings lay typically 10% from the measured ones, but small ones can be far off, and in four salts with nearly degenerate d orbitals Fe's Mössbauer splittings were mostly 1.6 to 3 times too large."}, "notes": ["The gradients are for atoms at rest. Vzz is the tensor's principal value of largest size. A coupling is the size of eQVzz/h, for the isotope's tabulated quadrupole moment Q (Stone, IAEA, INDC(NDS)-0833, 2021). A site's number counts its element's sites in the structure's order.", "The remaining notes are on the crystal's structure and ground state.", "r²SCAN can give a metal moments that are too large, or that the real one lacks, and can choose the wrong order."], "caution": "Some of these results are doubtful; see the notes after them.", "values": {"sites": {"Sc1": {"Vzz_1e21_V_per_m2": 0.98, "asymmetry": 0.79, "Vzz_axis": "towards a neighbouring N", "isotope": "45Sc", "quadrupole_coupling_size_MHz": 5.21, "highest_NQR_line_MHz": 1.04}, "Sc2": {"Vzz_1e21_V_per_m2": -0.49, "asymmetry": 0.46, "Vzz_axis": "at 80° to its shortest bond (to N)", "isotope": "45Sc", "quadrupole_coupling_size_MHz": 2.6, "highest_NQR_line_MHz": 0.545}, "Sc3": {"Vzz_1e21_V_per_m2": -0.36, "asymmetry": 0.68, "Vzz_axis": "at 44° to its shortest bond (to N)", "isotope": "45Sc", "quadrupole_coupling_size_MHz": 1.92, "highest_NQR_line_MHz": 0.392}, "Mo": {"Vzz_1e21_V_per_m2": -0.59, "asymmetry": 0.68, "isotope": "95Mo", "quadrupole_coupling_size_MHz": 0.315, "highest_NQR_line_MHz": 0.088}, "N1": {"Vzz_1e21_V_per_m2": 1.71, "asymmetry": 0.06, "isotope": "14N", "quadrupole_coupling_size_MHz": 0.846, "highest_NQR_line_MHz": 0.648}, "N2": {"Vzz_1e21_V_per_m2": 1.74, "asymmetry": 0.06, "isotope": "14N", "quadrupole_coupling_size_MHz": 0.861, "highest_NQR_line_MHz": 0.658}}}, "structure": {"cell": {"a": 5.456, "b": 9.459, "c": 5.466, "beta": 109.53}, "sites": [["Sc", "2a", 0, 0, 0], ["Sc", "4g", 0, 0.3332, 0], ["Sc", "4h", 0, 0.1668, 0.5], ["Mo", "2d", 0, 0.5, 0.5], ["N", "4i", 0.2523, 0, 0.7502], ["N", "8j", 0.2478, 0.3344, 0.7474]], "relaxed_in": "r²SCAN", "starting_structure": "a calculated one from the Alexandria database"}, "ground_state": {"method": "r²SCAN", "program": "dft", "energy_above_hull_meV_per_atom": 9, "magnetic_order": "antiferromagnetic"}, "notes_on_the_results": {"notes": ["At Mo, N1 and N2, a coarser mesh of k-points may change the gradient by up to a quarter, or by 0.04 × 10²¹ V/m² where it is small.", "The gradients are those of the magnetic state, whose order, uneven filling of the orbitals or slight distortion can give a site a gradient or an asymmetry that the structure's symmetry forbids. Where it makes a site's atoms differ, the largest is given. Vzz runs from +1.50 to +1.74 at N2. An NQR line leaves out the hyperfine field of that order, which would split it."]}, "run_times": {"this_property": ["r²SCAN single point with electric field gradients, 2 runs (24 atoms, spin-polarised): 2.8 min (384 k-points) and 4.5 min (840 k-points) on 16 vCPUs (AMD EPYC)."]}}